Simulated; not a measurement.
{"formula": "Mg2Au5Ge", "space_group": "Cmmm", "property": "relaxed structure and formation energy", "method": {"name": "r²SCAN", "program": "dft", "known_error": "On alloys and other crystals with few anions or none in our tests, it missed measured formation enthalpies by 0.05 eV per atom and volumes by 1.5% on average. Its competing phases and elements may have used any of our builds. Put on one zero, their energies agreed within 0.13 meV per atom in nine of ten, but about one magnetic run in fifty ended in another state."}, "notes": ["A learned potential took the relaxation's first steps, and DFT finished it. No distortion of lower symmetry was looked for, except any that an order of spins or orbitals brings, so the crystal may be unstable against one.", "The values with spin–orbit coupling rest on a further run, with no atom moved. All the others leave it out.", "The hull is built from a list of measured and predicted phases of these elements, in the same method. Most of those were relaxed by a learned potential and then loosely by DFT, which in a few left the potential's cell as it was.", "In our tests the cohesive energies of 22 transition metals missed by 0.4 eV per atom on average, and a compound carries its elements' errors in proportion.", "The states at the Fermi level are averaged over about 0.1 eV.", "A label such as Au1 counts that element's sites, in the structure's order.", "The formation energy is relative to hcp Mg, fcc Au and diamond Ge.", "Our list of phases has no other structure of this formula, so none was compared."], "structure": {"cell": {"a": 7.904, "b": 8.402, "c": 4.203}, "sites": [["Mg", "4i", 0, 0.2646, 0], ["Au", "2c", 0.5, 0, 0.5], ["Au", "4f", 0.25, 0.25, 0.5], ["Au", "4g", 0.2374, 0, 0], ["Ge", "2d", 0, 0, 0.5]], "relaxed_in": "r²SCAN", "before_relaxation": {"source": "a calculated one from the Alexandria database", "space_group": "Cmmm", "cell": {"a": 7.939, "b": 8.6, "c": 4.22}, "sites": [["Mg", "4i", 0, 0.2674, 0], ["Au", "2c", 0.5, 0, 0.5], ["Au", "4f", 0.25, 0.25, 0.5], ["Au", "4g", 0.2351, 0, 0], ["Ge", "2d", 0, 0, 0.5]]}}, "values": {"formation_energy_eV_per_atom": -0.29, "energy_above_hull_meV_per_atom": 93, "cohesive_energy_eV_per_atom": 3.34, "band_gap_eV": 0.0, "states_at_fermi_level_per_eV_per_atom": 0.26, "unenhanced_sommerfeld_coefficient_mJ_per_K2_per_mol_of_atoms": 0.61, "density_g_per_cm3": 13.16, "volume_Å3_per_atom": 17.45, "magnetic_order": "none", "formation_energy_with_spin_orbit_eV_per_atom": -0.296, "band_gap_with_spin_orbit_eV": 0.0, "states_at_fermi_level_with_spin_orbit_per_eV_per_atom": 0.27, "dimensions_of_bonding": 3, "is_polar": false, "nearest_neighbours_Å": {"Au–Ge": 2.82, "Mg–Au": 2.87, "Au–Au": 2.88}, "neighbours": {"Mg": "10 Au (2 at 2.87, 6 at 2.89 and 2 at 2.91 Å) and 2 Ge at 3.06 Å [cuboctahedron]", "Au1": "8 Au (4 at 2.88 and 4 at 2.95 Å) and 4 Mg at 2.89 Å [cuboctahedron]", "Au2": "6 Au (2 at 2.88 and 4 at 2.97 Å), 2 Ge at 2.88 Å and 4 Mg at 2.89 Å [cuboctahedron]", "Au3": "2 Ge at 2.82 Å, 4 Mg (2 at 2.87 and 2 at 2.91 Å) and 6 Au (2 at 2.95 and 4 at 2.97 Å)", "Ge": "8 Au (4 at 2.82 and 4 at 2.88 Å) and 4 Mg at 3.06 Å [cuboctahedron]"}, "shortest_distances_of_other_pairs_Å": {"Mg–Mg": 3.96}, "lowest_mixture_of_other_formulas": [{"formula": "MgAu3", "space_group": "Cmcm", "share_of_atoms": 0.667, "formation_energy_eV_per_atom": -0.408, "structure_is_from": "the Materials Project"}, {"formula": "Mg2Au3", "space_group": "I4/mmm", "share_of_atoms": 0.208, "formation_energy_eV_per_atom": -0.533, "structure_is_from": "Alexandria"}, {"formula": "Ge", "share_of_atoms": 0.125}], "energy_above_that_mixture_meV_per_atom": 93}, "notes_on_the_results": {"notes": ["No lower state came from starting with parallel spins."]}, "run_times": {"relaxation_and_ground_state": ["The learned potential PET-MAD, first guess at the structure, which DFT may not use (8 atoms): 14 s on 4 vCPUs (AMD EPYC).", "r²SCAN single point, 5 runs (8 atoms): from 7 s (64 k-points, spin-polarised) to 17 s (216 k-points, spin-polarised, light settings) on 4 vCPUs (AMD EPYC), summing to 59 s.", "r²SCAN relaxation, 2 runs (8 atoms): 12 s (288 k-points, 7 steps) and 14 s (700 k-points, 6 steps) on 16 vCPUs (AMD EPYC).", "r²SCAN single point with band energies (8 atoms, 300 k-points, bands at 276 k-points): 12 s on 16 vCPUs (AMD EPYC).", "r²SCAN single point with density of states (8 atoms, 128 k-points, 1,024-point k-mesh for the density of states): 23 s on 4 vCPUs (AMD EPYC).", "r²SCAN+SOC single point with density of states (8 atoms, 128 k-points, 1,024-point k-mesh for the density of states): 21 s on 16 vCPUs (AMD EPYC).", "Together these used 22 vCPU-minutes."]}}